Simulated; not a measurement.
{"formula": "YSc", "space_group": "Pmma", "property": "surface energy and work function", "of": {"face": "(1 0 1)", "terminations": ["half a plane of Sc, with Sc at 0.74 Å beneath it as cut", "half a plane of Sc, with Y at 1.37 Å beneath it as cut"]}, "method": {"name": "r²SCAN on a slab", "program": "dft", "known_error": "In our r²SCAN tests on four faces of Fe and Ni, work functions were 0.25 to 1.0 eV too low, and Fe's mean surface energy matched measurement; other magnets' are untested."}, "notes": ["The slab was started in the crystal's magnetic order, and no other was tried at the face.", "The surface stress is rough: in our test on one face of a metal, it went from 0.8 to 1.9 N/m with the mesh and the thickness.", "The moments are sizes, for each element's outermost atoms, however deep those lie. Each is within a sphere whose radius is about 0.4 of its atom's shortest bond, so a change in that bond at the face changes the value by that alone.", "The cut leaves half of one plane on each side, and a face that ends in a whole plane can have very different values.", "The cut breaks 28.0 Y–Sc (3.39 to 3.55 Å), 3.5 Sc–Sc (3.39 Å) and 3.5 Y–Y (3.50 Å) bonds per nm², for the two new faces together.", "The slab's two sides differ, so its energy and stress are their means, and any pair of numbers is in the order of the terminations.", "The slab is bare and stoichiometric. A learned potential (PET-OMat) chose its cut and starting positions, from which r²SCAN relaxed it, with its middle held. A reconstruction may have been missed, and no other thickness was tried.", "The remaining notes are on the crystal's structure and ground state.", "r²SCAN can give a metal moments that are too large, or that the real one lacks, and can choose the wrong order."], "caution": "Some of these results are doubtful; see the notes after them.", "structure": {"cell": {"a": 5.593, "b": 3.48, "c": 6.005}, "sites": [["Y", "2e", 0.25, 0, 0.1746], ["Sc", "2f", 0.25, 0.5, 0.6598]], "relaxed_in": "r²SCAN", "starting_structure": "a calculated one from the Alexandria database", "slab": {"atoms": 24, "thickness_A": 12.3, "surface_cell": {"a": 3.48, "b": 16.41, "gamma": 90.0}}}, "values": {"mean_surface_energy_J_per_m2": 1.22, "work_function_eV": [3.17, 3.2], "mean_tensile_surface_stress_averaged_over_directions_N_per_m": 0.5, "outer_atoms_move_out_from_slab_middle_A": [{"Sc": -0.25}, {"Sc": -0.23}], "moment_within_spheres_of_topmost_atoms_μB": [{"Sc": 0.55, "Y": 0.16}, {"Sc": 0.33, "Y": 0.17}], "their_moment_within_spheres_in_the_crystal_μB": [{"Sc": 0.51, "Y": 0.34}, {"Sc": 0.51, "Y": 0.34}]}, "ground_state": {"method": "r²SCAN", "program": "dft", "energy_above_hull_meV_per_atom": 30, "magnetic_order": "ferromagnetic"}, "notes_on_the_results": {"notes": ["Those differ slightly, which adds to the error of any difference between the runs, and can by itself fail a check.", "Another cut of this face gives 1.22 J/m², as the mean of its two sides.", "Another cut of this face gives 1.22 J/m².", "The remaining notes are on the crystal's structure and ground state.", "An estimate puts this formula's other structure higher. It rests on a stored DFT result in the DFT code's r²SCAN+rVV10, shifted by a fit to the scale of the DFT code's r²SCAN. Only the shift depends on a structure that a learned potential relaxed."]}, "run_times": {"this_property": ["The learned potential PET-OMat, first guess at the structure, which DFT may not use (4 atoms): 9 s on 4 vCPUs (AMD EPYC).", "The learned potential PET-OMat, screening and relaxations of candidate slabs, 3 runs (at most 96 atoms): from 20 s (1 face) to 47 s (12 faces) on 16 vCPUs, summing to 88 s.", "r²SCAN relaxation in a fixed cell, 6 runs (spin-polarised, cell with vacuum): from 35 s (12 atoms, 66 k-points, 4 steps) to 6.4 min (24 atoms, 33 k-points, 6 steps) on 16 vCPUs, summing to 14 min.", "r²SCAN single point, 8 runs (spin-polarised): from 15 s (4 atoms, 1,728 k-points) to 3.2 min (12 atoms, 112 k-points, cell with vacuum) on 16 vCPUs, summing to 10 min.", "r²SCAN single point (24 atoms, 64 k-points, spin-polarised, cell with vacuum): 10 min on 16 vCPUs (AMD EPYC).", "Together these used 9.5 vCPU-hours.", "These runs were for 5 cuts of its faces together."]}}